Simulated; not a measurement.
{"formula": "BaNb2O6", "space_group": "C222_1", "property": "barrier to an ion's migration", "of": {"ion": "O", "charge": -2, "mechanism": "vacancy", "path": "the easiest"}, "method": {"name": "r²SCAN in a supercell, on paths from nudged elastic bands in the learned potential PET-MAD", "program": "The DFT code, with UPET 0.3.1 and ASE 3.30 for the paths", "known_error": "For doubly charged ions in crystals without moments we have compared only four barriers with measurements, which plain r²SCAN missed by 0.1 to 0.3 eV, three of them too low."}, "notes": ["The barrier is the least energy, above the lowest form of one isolated vacancy, at which the hops that were found join into an endless path. The energy to make the vacancy, its binding to other defects, and zero-point motion are left out.", "The supercell has 108 atoms and repeats every 10.3 Å, with the crystal's lattice held. The vacancy is made by removing O²⁻, against a uniform background charge, so no polaron goes with it.", "The potential's own figures come from structures that the learned potential PET-MAD relaxed and DFT didn't. The potential was trained on r²SCAN, and has no notion of charge.", "An element's sites are numbered in the order in which the structure lists them.", "The search follows a limited number of forms and hops, and can miss a lower path.", "Fixed settings of the search for hops, unless a run says otherwise: BFGS relaxes the defect's forms to 0.015 eV/Å or for 150 steps, whichever comes first. Each hop is first relaxed halfway along, in up to 5 of the roomiest ways past the atoms in between. Only hops that may bear on a barrier, and a few more, get a band, by one of those ways. Another way gets one only if its middle lies below that band's top, so a lower way can be missed. A band starts with 5 to 9 images between its ends, and has springs of 1 eV/Å² and the improved tangent. FIRE moves it to 0.3 eV/Å or for 25 steps, and then, with its top image climbing and looser limits for the others, to 0.04 eV/Å or for 80 steps. A band that passes a resting place is split there. A top image that hasn't settled is then moved on its own, by BFGS. A hop is given up if its ends relax to other places, if over 0.12 eV/Å is left on its top image, or if an atom jumps over 2.2 Å between images. In a larger cell BFGS relaxes each form and saddle to 0.01 eV/Å or for 110 steps, with a saddle kept from moving along its unstable mode, or along its band if none is found. It counts as lost there if its fastest atom's distance to one of its 4 nearest neighbours changes by over 0.3 Å. Any band still running 120 minutes into the search is stopped, and so is any relaxation at 180 minutes.", "Fixed settings of the denser bands in PET-MAD: up to 12 hops that still have no saddle, and may decide the easiest path or the barrier that was asked for, get such bands from two starts, and keep the lower. Those have 7 to 35 images between their ends, whatever number the run has set, and springs of 5 eV/Å². FIRE moves them whole for up to 250 steps, and only then do their top images climb, by BFGS. They are given up 220 minutes into the search, and in this potential the search's other two limits on time are 180 minutes longer than usual.", "Fixed settings of DFT's correction of a hop: it takes up to 10 quasi-Newton steps, which start from the potential's force constants and move no atom over 0.2 Å. They end once the next is predicted to change the energy by under 0.02 eV, or 0.06 after the last that is allowed, and that change is added. A saddle whose first forces reach 0.15 eV/Å (rms) is also tested by a step off it, if any step is left.", "The remaining notes are on the crystal's structure and ground state.", "A real form can lie above another if it is made at high pressure or temperature. DFT can also misrank two forms, as r²SCAN puts rutile above anatase, and hcp Co above bcc.", "In a wide-gap oxide of Ti, V, Nb, Ta, Mo or W, the gap in r²SCAN is typically 0 to 15% below the measured edge of absorption, by our tests."], "caution": "Some of these results are doubtful; see the notes after them.", "structure": {"cell": {"a": 7.821, "b": 12.28, "c": 10.34}, "sites": [["Ba", "4b", 0, 0.0735, 0.25], ["Ba", "4b", 0, 0.6304, 0.25], ["Nb", "8c", 0.2284, 0.3617, 0.0722], ["Nb", "8c", 0.2318, 0.1431, 0.9228], ["O", "4a", 0.1979, 0, 0], ["O", "4a", 0.8089, 0, 0], ["O", "8c", -0.0003, 0.3799, 0.4649], ["O", "8c", -0.0021, 0.1589, 0.6146], ["O", "8c", 0.2197, 0.201, 0.3914], ["O", "8c", 0.2147, 0.4189, 0.25], ["O", "8c", 0.2191, 0.2035, 0.1078]], "relaxed_in": "r²SCAN", "starting_structure": "a measured one from the Crystallography Open Database"}, "values": {"barrier_eV": 1.49, "path_crosses_the_crystal": "along c", "hops_calculated_in_DFT": [{"between": "O4 and O4", "length_Å": 2.8, "direction": "along c", "saddle_above_the_lowest_form_eV": 1.11}, {"between": "O4 and O1", "length_Å": 2.75, "saddle_above_the_lowest_form_eV": 1.49}, {"between": "O4 and O2", "length_Å": 2.74, "saddle_above_the_lowest_form_eV": 1.67}], "energy_above_the_lowest_form_eV": {"the form that turned up along a path": 0.0, "O4": 0.23, "O1": 1.46, "O2": 1.58}, "neighbours_of_the_moving_ion": {"at_the_limiting_saddle": "1 Nb at 1.82 Å and 3 O at 2.56 to 2.69 Å", "nearest_other_atom_there": "Nb at 2.63 Å", "nearest_Nb_there_had_they_not_moved": "1.52 Å", "nearest_Nb_when_it_is_on_its_lattice_site": "2 at 1.95 Å"}, "by_the_learned_potential_alone": {"barrier_without_size_correction_eV": 1.34, "energies_along_the_limiting_hop_without_size_correction_eV": [0.17, 0.51, 1.01, 1.27, 1.34, 1.32, 1.29], "limiting_hop_bows_by_Å": 0.0}}, "ground_state": {"method": "r²SCAN", "program": "dft", "energy_above_hull_meV_per_atom": 7, "magnetic_order": "none"}, "notes_on_the_results": {"notes": ["As the potential relaxes it in this supercell, without DFT, the vacancy can rest in several forms. The lowest turned up only along one of the paths, and is at O4. Another, which is 0.17 eV higher, is at O4 too, with the atoms round it relaxed differently. Another, which is 0.59 eV higher, is at O3. Another, which is 1.22 eV higher, is at O5. Another, which is 1.26 eV higher, is at O7.", "The barrier isn't corrected for the strain between the defect and its periodic copies, which is often worth 0.1 eV. The potential's correction, from a cell of 324 atoms (16.1 Å), wasn't applied, since its energies shift there against each other by up to 0.20 eV, which for an anion's vacancy may come from a change of its charge in the potential, and not from strain.", "On the potential's vacancy and saddle, r²SCAN found forces of 0.11 eV/Å (rms). Relaxing them in r²SCAN moved atoms by up to 0.10 Å. That took 1 step for the vacancy and 1 step for the saddle.", "Of 40 candidate hops, the potential has a finished band for 12. The search dropped 3 of the 40 beforehand, for lying over about 8 eV halfway or for sliding to another resting place. With no correction for the cell's size, it has the limiting hop's top at 1.34 eV. The lowest hops that this calculation left to the potential are one from O4 to O5, of 2.77 Å along ⟨210⟩, with its top at 1.28 eV; one from O4 to O7, of 2.79 Å along ⟨210⟩, at 1.37 eV; one from O3 to O1, of 2.81 Å, at 1.55 eV. Those with no finished band include one from O7 to O1, of 2.74 Å, whose roughly relaxed middle lies at 1.62 eV.", "Joining hops into one network in all three directions takes 1.88 eV with a size correction, by a calculation that rests partly on structures which only the potential PET-OMat relaxed.", "In the supercell the potential has 1.34 eV for the saddle that limits its own easiest path, and on the same structures, with no atom moved, a second potential, PET-OMat, has 1.50 eV.", "The remaining notes are on the crystal's structure and ground state.", "The crystal lies 7 meV per atom above another structure of this formula, a measured one (COD 1534920) in space group P2_1/c."]}, "run_times": {"this_property": ["The learned potential PET-MAD, relaxations and nudged elastic bands for a vacancy's hops, then single points of the smaller cell in PET-OMat (107 atoms, at least 12 paths, minima and saddles relaxed again with 323 atoms): 84 min on 16 vCPUs (AMD EPYC).", "The learned potential PET-MAD, finite-difference Hessian to precondition DFT's steps, 7 runs (107 atoms): 2.1 to 3.1 min each on 4 vCPUs (AMD EPYC), summing to 18 min.", "r²SCAN single point, 14 runs (107 atoms, 1 k-point, charged cell): 36 to 44 s each on 4 vCPUs (AMD EPYC), summing to 9.5 min.", "Together these used 24 vCPU-hours."]}}